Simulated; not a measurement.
{"formula": "Ca5AgGa2", "space_group": "I4/mcm", "property": "plasma frequency and Fermi velocity", "method": {"name": "r²SCAN", "program": "The DFT code and BoltzTraP2 26.3.1", "known_error": "In our tests on 28 metals, its plasma frequencies missed the measured ones by 13% in the median and were mostly too high, most of all in the magnets Fe and FeSn, at 1.7 and 2.6 times the measured."}, "notes": ["BoltzTraP2 interpolated the bands from 301 irreducible k-points. The sums over the Fermi surface are at 300 K, without spin–orbit coupling. The plasma frequency is Drude's, unscreened. All electrons are taken to have one mean free path λ, which isn't calculated. Correlations that make electrons heavier are left out."], "structure": {"cell": {"a": 8.051, "c": 14.5}, "sites": [["Ca", "4c", 0, 0, 0], ["Ca", "16l", 0.171, 0.671, 0.1406], ["Ag", "4a", 0, 0, 0.25], ["Ga", "8h", 0.3829, 0.8829, 0]], "relaxed_in": "r²SCAN", "starting_structure": "a calculated one from the Alexandria database"}, "values": {"plasma_frequency_eV": 2.32, "rms_fermi_velocity_1e5_m_per_s": 2.92, "resistivity_times_mean_free_path_1e-16_ohm_m2": 29.4, "lowest_plasma_frequency_eV": 2.11, "highest_plasma_frequency_eV": 2.69, "resistivity_times_mean_free_path_along_best_axis_1e-16_ohm_m2": 25.0, "resistivity_times_mean_free_path_along_worst_axis_1e-16_ohm_m2": 32.2}, "ground_state": {"method": "r²SCAN", "program": "dft", "energy_above_hull_meV_per_atom": 15, "magnetic_order": "none"}, "notes_on_the_results": {"notes": ["The plasma frequency is 2.11 eV in the ab plane and 2.69 along c, with a root mean square of 2.32. On their own k-mesh, these sums have 0.71 states per eV and atom at the Fermi level.", "The resistivity times λ is 32.2 × 10⁻¹⁶ Ω m² in the ab plane and 25.0 along c, with a harmonic mean of 29.4."]}, "run_times": {"this_property": ["r²SCAN single point with band energies, 7 runs (16 atoms, 5×5×5 k-mesh): from 11 s (bands at 27 k-points) to 38 s (bands at 320 k-points) on 16 vCPUs (AMD EPYC), summing to 3.2 min.", "BoltzTraP2, band interpolation and Boltzmann transport, 4 runs (16 atoms): from 3 s (10 bands, 27 irreducible k-points) to 5 s (11 bands, 301 irreducible k-points) on 4 vCPUs (AMD EPYC), summing to 14 s.", "Together these used 52 vCPU-minutes."]}}